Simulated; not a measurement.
{"formula": "CaEu2Al2Ge4", "space_group": "C2/m", "property": "electric field gradients and quadrupole couplings", "method": {"name": "r²SCAN", "program": "dft", "known_error": "In our tests on 74 crystals, none a known magnet or with a U, 83 quadrupole couplings lay typically 10% from the measured ones, but small ones can be far off, and in four salts with nearly degenerate d orbitals Fe's Mössbauer splittings were mostly 1.6 to 3 times too large."}, "notes": ["The gradients are for atoms at rest. Vzz is the tensor's principal value of largest size. A coupling is the size of eQVzz/h, for the isotope's tabulated quadrupole moment Q (Stone, IAEA, INDC(NDS)-0833, 2021). A site's number counts its element's sites in the structure's order.", "Spin–orbit coupling is left out, which can move the gradients at and beside Eu. In our tests it moved some heavy elements' by next to nothing, and Bi's in Bi₂Se₃ by over half.", "We haven't compared a gradient at Eu with measurement, so the known error doesn't cover it.", "The gradients are those of the magnetic state, whose order, uneven filling of the orbitals or slight distortion can give a site a gradient or an asymmetry that the structure's symmetry forbids. Where it makes a site's atoms differ, the largest is given. An NQR line leaves out the hyperfine field of that order, which would split it.", "The remaining notes are on the crystal's structure and ground state.", "r²SCAN puts Eu's filled 4f levels too high, which narrows the gap of a compound of divalent Eu or closes it, and its volume can be 5% too small.", "r²SCAN can choose the wrong magnetic order in a metal."], "caution": "Some of these results are doubtful; see the notes after them.", "structure": {"cell": {"a": 12.176, "b": 4.139, "c": 8.689, "beta": 110.82}, "sites": [["Ca", "2a", 0, 0, 0], ["Eu", "4i", 0.3932, 0, 0.314], ["Al", "4i", 0.296, 0, 0.6481], ["Ge", "4i", 0.1, 0, 0.3858], ["Ge", "4i", 0.29, 0, 0.9451]], "relaxed_in": "r²SCAN", "starting_structure": "a calculated one from the Open Quantum Materials Database"}, "values": {"sites": {"Ca": {"Vzz_1e21_V_per_m2": 0.68, "asymmetry": 0.17, "isotope": "43Ca", "quadrupole_coupling_size_MHz": 0.675, "highest_NQR_line_MHz": 0.144}, "Eu": {"Vzz_1e21_V_per_m2": -5.45, "asymmetry": 0.67, "isotope": "151Eu", "quadrupole_coupling_size_MHz": 119, "highest_NQR_line_MHz": 33.3}, "Al": {"Vzz_1e21_V_per_m2": 1.66, "asymmetry": 0.6, "Vzz_axis": "at 87° to its shortest bond (to Ge)", "isotope": "27Al", "quadrupole_coupling_size_MHz": 5.88, "highest_NQR_line_MHz": 1.66}, "Ge1": {"Vzz_1e21_V_per_m2": 2.93, "asymmetry": 0.19, "isotope": "73Ge", "quadrupole_coupling_size_MHz": 13.9, "highest_NQR_line_MHz": 2.31}, "Ge2": {"Vzz_1e21_V_per_m2": -12.5, "asymmetry": 0.43, "isotope": "73Ge", "quadrupole_coupling_size_MHz": 59.2, "highest_NQR_line_MHz": 9.72}}}, "ground_state": {"method": "r²SCAN", "program": "dft", "energy_above_hull_meV_per_atom": 16, "magnetic_order": "ferromagnetic"}, "notes_on_the_results": {"notes": ["By Löwdin's projections, Al's p orbital along the axis of Vzz holds 0.60 electrons, and the two across it 0.68 each on average. These counts move charge from anions to cations, so they compare only between sites with like neighbours, and to about 0.03 electron. In our tests an imbalance of under 0.2 electron followed the gradient poorly.", "At Ca, Eu, Ge1 and Ge2, a coarser mesh of k-points may change the gradient by up to a quarter, or by 0.04 × 10²¹ V/m² where it is small."]}, "run_times": {"this_property": ["r²SCAN single point with electric field gradients, 2 runs (9 atoms, spin-polarised): 44 s (972 k-points) and 80 s (1,920 k-points) on 16 vCPUs (AMD EPYC).", "r²SCAN single point (9 atoms, 480 k-points, spin-polarised): 62 s on 16 vCPUs (Intel Xeon).", "Together these used 50 vCPU-minutes."]}}